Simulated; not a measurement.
{"formula": "Hf6RuZn", "space_group": "I4/mmm", "property": "relaxed structure and formation energy", "method": {"name": "r²SCAN", "program": "dft", "known_error": "On alloys and other crystals with few anions or none in our tests, it missed measured formation enthalpies by 0.05 eV per atom and volumes by 1.5% on average. Its competing phases and elements may have used any of our builds. Put on one zero, their energies agreed within 0.13 meV per atom in nine of ten, but about one magnetic run in fifty ended in another state."}, "notes": ["A learned potential took the relaxation's first steps, and DFT finished it. No distortion of lower symmetry was looked for, except any that an order of spins or orbitals brings, so the crystal may be unstable against one.", "The values with spin–orbit coupling rest on a further run, with no atom moved. All the others leave it out.", "The hull is built from a list of measured and predicted phases of these elements, in the same method. Most of those were relaxed by a learned potential and then loosely by DFT, which in a few left the potential's cell as it was.", "In our tests the cohesive energies of 22 transition metals missed by 0.4 eV per atom on average, and a compound carries its elements' errors in proportion.", "The states at the Fermi level are averaged over about 0.1 eV.", "A label such as Hf1 counts that element's sites, in the structure's order.", "The formation energy is relative to hcp Hf, hcp Ru and hcp Zn.", "Our list of phases has no other structure of this formula, so none was compared."], "structure": {"cell": {"a": 4.558, "c": 15.192}, "sites": [["Hf", "4e", 0, 0, 0.2507], ["Hf", "8g", 0, 0.5, 0.1105], ["Ru", "2a", 0, 0, 0], ["Zn", "2b", 0, 0, 0.5]], "relaxed_in": "r²SCAN", "before_relaxation": {"source": "a calculated one from the Alexandria database", "space_group": "I4/mmm", "cell": {"a": 4.575, "c": 15.2}, "sites": [["Hf", "4e", 0, 0, 0.2504], ["Hf", "8g", 0, 0.5, 0.1114], ["Ru", "2a", 0, 0, 0], ["Zn", "2b", 0, 0, 0.5]]}}, "values": {"formation_energy_eV_per_atom": -0.22, "energy_above_hull_meV_per_atom": 72, "cohesive_energy_eV_per_atom": 5.96, "band_gap_eV": 0.0, "states_at_fermi_level_per_eV_per_atom": 0.68, "unenhanced_sommerfeld_coefficient_mJ_per_K2_per_mol_of_atoms": 1.61, "density_g_per_cm3": 13.02, "volume_Å3_per_atom": 19.72, "magnetic_order": "none", "formation_energy_with_spin_orbit_eV_per_atom": -0.225, "band_gap_with_spin_orbit_eV": 0.0, "states_at_fermi_level_with_spin_orbit_per_eV_per_atom": 0.69, "dimensions_of_bonding": 3, "is_polar": false, "nearest_neighbours_Å": {"Hf–Ru": 2.83, "Hf–Zn": 2.83, "Hf–Hf": 3.11}, "neighbours": {"Hf1": "12 Hf (4 at 3.11, 4 at 3.12 and 4 at 3.22 Å) [cuboctahedron]", "Hf2": "2 Ru at 2.83 Å, 2 Zn at 2.83 Å and 9 Hf at 3.11 to 3.36 Å", "Ru": "8 Hf at 2.83 Å and 4 Zn at 3.22 Å", "Zn": "8 Hf at 2.83 Å and 4 Ru at 3.22 Å [distorted cuboctahedron]"}, "lowest_mixture_of_other_formulas": [{"formula": "Hf2Zn", "space_group": "I4/mmm", "share_of_atoms": 0.375, "formation_energy_eV_per_atom": -0.202, "structure_is_from": "the Materials Project"}, {"formula": "Hf", "share_of_atoms": 0.375}, {"formula": "HfRu", "space_group": "Pm-3m", "share_of_atoms": 0.25, "formation_energy_eV_per_atom": -0.864, "structure_is_from": "the Materials Project"}], "energy_above_that_mixture_meV_per_atom": 72}, "notes_on_the_results": {"notes": ["No lower state came from starting with parallel spins."]}, "run_times": {"relaxation_and_ground_state": ["The learned potential PET-MAD, first guess at the structure, which DFT may not use (8 atoms): 13 s on 4 vCPUs (Intel Xeon).", "r²SCAN single point, 5 runs (8 atoms): from 8 s (243 k-points, light settings) to 22 s (75 k-points, spin-polarised) on 4 vCPUs (Intel Xeon), summing to 87 s.", "r²SCAN relaxation (8 atoms, 243 k-points, 5 steps): 23 s on 4 vCPUs (Intel Xeon).", "r²SCAN single point with band energies (8 atoms, 288 k-points, bands at 128 k-points): 34 s on 4 vCPUs (Intel Xeon).", "r²SCAN single point with density of states (8 atoms, 147 k-points, 1,176-point k-mesh for the density of states): 22 s on 4 vCPUs (Intel Xeon).", "r²SCAN+SOC single point with density of states (8 atoms, 147 k-points, 1,176-point k-mesh for the density of states): 22 s on 16 vCPUs (Intel Xeon).", "Together these used 18 vCPU-minutes."]}}